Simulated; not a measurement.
{"formula": "Fe2Zn5", "space_group": "P4/mbm", "property": "relaxed structure and formation energy", "method": {"name": "r²SCAN", "program": "dft", "known_error": "On magnetic metals in our tests, it missed measured formation enthalpies by 0.08 eV per atom and volumes by 2% on average. Its competing phases and elements may have used any of our builds. Put on one zero, their energies agreed within 0.13 meV per atom in nine of ten, but about one magnetic run in fifty ended in another state."}, "notes": ["A learned potential took the relaxation's first steps, and DFT finished it. No distortion of lower symmetry was looked for, except any that an order of spins or orbitals brings, so the crystal may be unstable against one.", "The hull is built from a list of measured and predicted phases of these elements, in the same method. Most of those were relaxed by a learned potential and then loosely by DFT, which in a few left the potential's cell as it was.", "In our tests the cohesive energies of 22 transition metals missed by 0.4 eV per atom on average, and a compound carries its elements' errors in proportion.", "The states at the Fermi level are averaged over about 0.1 eV.", "A label such as Zn1 counts that element's sites, in the structure's order.", "The formation energy is relative to ferromagnetic bcc Fe and hcp Zn.", "Our list of phases has no other structure of this formula, so none was compared.", "r²SCAN puts the magnetic metals Cr, Fe and Co too low in energy beside many of their compounds, so one that has been made can seem unstable, most of all where that element is among its competing phases. In our tests, the formation energies of CoSb, Co₂P, Zr₂Co, HfCo₂, FeGe, FeSi and Cr₃Si lay about 0.1 to 0.2 eV per atom above measured ones, but those of Pt's alloys with Cr or Fe (CrPt₃, FePt, FePt₃ and Fe₃Pt) lay about as far below.", "r²SCAN can give a metal moments that are too large, or that the real one lacks, and can choose the wrong order."], "structure": {"cell": {"a": 8.698, "c": 2.565}, "sites": [["Fe", "4g", 0.1848, 0.6848, 0], ["Zn", "2c", 0, 0.5, 0.5], ["Zn", "8j", 0.058, 0.2085, 0.5]], "relaxed_in": "r²SCAN", "before_relaxation": {"source": "a calculated one from the Alexandria database", "space_group": "P4/mbm", "cell": {"a": 8.712, "c": 2.573}, "sites": [["Fe", "4g", 0.1818, 0.6818, 0], ["Zn", "2c", 0, 0.5, 0.5], ["Zn", "8j", 0.0606, 0.2089, 0.5]]}}, "values": {"formation_energy_eV_per_atom": 0.022, "energy_above_hull_meV_per_atom": 50, "cohesive_energy_eV_per_atom": 2.36, "band_gap_eV": 0.0, "states_at_fermi_level_per_eV_per_atom": 0.42, "unenhanced_sommerfeld_coefficient_mJ_per_K2_per_mol_of_atoms": 0.99, "density_g_per_cm3": 7.5, "volume_Å3_per_atom": 13.86, "magnetic_order": "antiferromagnetic", "kind_of_order_is_decided_in_this_method": true, "net_moment_μB_per_formula_unit": 0.0, "dimensions_of_bonding": 3, "is_polar": false, "nearest_neighbours_Å": {"Fe–Fe": 2.57, "Zn–Zn": 2.57}, "neighbours": {"Fe": "2 Fe at 2.57 Å and 10 Zn (4 at 2.59, 2 at 2.61 and 4 at 2.64 Å)", "Zn1": "6 Zn (2 at 2.57 and 4 at 2.59 Å) and 4 Fe at 2.61 Å", "Zn2": "6 Zn at 2.57 to 2.87 Å and 4 Fe (2 at 2.59 and 2 at 2.64 Å)"}, "lowest_mixture_of_other_formulas": [{"formula": "Fe4Zn9", "space_group": "I-43m", "share_of_atoms": 0.907, "formation_energy_eV_per_atom": -0.031, "structure_is_from": "the Materials Project"}, {"formula": "FeZn13", "space_group": "C2/m", "share_of_atoms": 0.093, "formation_energy_eV_per_atom": -0.009, "structure_is_from": "the Materials Project"}], "energy_above_that_mixture_meV_per_atom": 50}, "notes_on_the_results": {"notes": ["The relaxed crystal is itself among the listed phases, one from Alexandria."]}, "run_times": {"relaxation_and_ground_state": ["The learned potential PET-OMat, first guess at the structure, which DFT may not use (14 atoms): 8 s on 4 vCPUs (AMD EPYC).", "r²SCAN single point, 3 runs (14 atoms): from 13 s (256 k-points, light settings) to 31 s (256 k-points, spin-polarised, light settings) on 4 vCPUs (AMD EPYC), summing to 64 s.", "r²SCAN single point, 13 runs (spin-polarised): from 12 s (14 atoms, 256 k-points, light settings) to 27 s (28 atoms, 128 k-points, light settings) on 16 vCPUs (AMD EPYC), summing to 4.0 min.", "r²SCAN relaxation (14 atoms, 180 k-points, spin-polarised, 6 steps): 96 s on 16 vCPUs (AMD EPYC).", "r²SCAN single point (14 atoms, 320 k-points, spin-polarised, light settings): 26 s on 16 vCPUs (AMD EPYC).", "r²SCAN relaxation, 3 runs (spin-polarised): from 17 s (14 atoms, 180 k-points, 6 steps) to 32 s (28 atoms, 90 k-points, 5 steps) on 16 vCPUs (AMD EPYC), summing to 81 s.", "r²SCAN single point with band energies (14 atoms, 416 k-points, bands at 216 k-points, spin-polarised): 37 s on 16 vCPUs (AMD EPYC).", "Together these used 2.2 vCPU-hours."]}}